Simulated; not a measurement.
{"formula": "CdSnAsP", "space_group": "Cc", "property": "effective masses", "method": {"name": "r²SCAN+rVV10 without spin–orbit coupling or phonons, as the bare bands' conductivity masses, averaged over each edge's carriers at 300 K", "program": "The DFT code and BoltzTraP2 26.3.1"}, "notes": ["A carrier's mass is the harmonic mean over directions.", "The distance to the next band is the least at one k-point, among the states within 0.1 eV of the edge.", "A density-of-states mass gives the effective density of states at 300 K, and can lie under the conductivity mass where a band isn't parabolic.", "Spin–orbit coupling on its heavy atoms can change the masses markedly."], "caution": "Some of these results are doubtful; see the notes after them.", "structure": {"cell": {"a": 8.501, "b": 8.502, "c": 7.228, "beta": 125.65}, "sites": [["Cd", "4a", 0, 0.1354, 0], ["Sn", "4a", 0.0113, 0.3777, 0.5008], ["As", "4a", 0.1341, 0.1243, 0.7497], ["P", "4a", 0.1296, 0.3808, 0.2514]], "relaxed_in": "r²SCAN+rVV10", "starting_structure": "a calculated one from the Open Quantum Materials Database"}, "values": {"electron_mass_mₑ": 0.048, "electron_masses_by_direction_mₑ": {"at 4° from the normal to the ab plane": 0.042, "at 4° from a": 0.051, "along b": 0.052}, "electron_density_of_states_mass_mₑ": 0.042, "effective_density_of_conduction_states_at_300_K_per_cm3": 2.2e+17, "conduction_bottom_at": "Γ", "distance_to_the_next_conduction_band_eV": 1.11, "hole_mass_mₑ": 0.32, "hole_masses_by_direction_mₑ": {"at 18° from the normal to the ab plane": 0.21, "along b": 0.42, "at 18° from a": 0.44}, "hole_density_of_states_mass_mₑ": 0.39, "effective_density_of_valence_states_at_300_K_per_cm3": 6.2e+18, "valence_top_at": "Γ", "distance_to_the_next_valence_band_eV": 0.06}, "ground_state": {"method": "r²SCAN+rVV10", "program": "dft", "energy_above_hull_meV_per_atom": 2, "magnetic_order": "none"}, "notes_on_the_results": {"notes": ["The gap of these bands, 0.38 eV, is well under HSE06's with spin–orbit coupling, 0.69, so a light band's mass is probably too light.", "The remaining notes are on the crystal's structure and ground state.", "In r²SCAN+rVV10, a gap as narrow as this crystal's is often half the real one, or less."], "on_the_method": {"known_error": "These bands' gap is far from HSE06's, which our tests don't cover, and a light band's mass can then be off by a factor of two or more."}}, "run_times": {"this_property": ["r²SCAN+rVV10 single point with band energies, 5 runs (8 atoms, 5×5×5 k-mesh): from 13 s (bands at 72 k-points) to 22 s (bands at 293 k-points) on 16 vCPUs (AMD EPYC), summing to 82 s.", "r²SCAN+rVV10 single point with band energies (8 atoms, 5×5×5 k-mesh, bands at 13 k-points): 13 s on 4 vCPUs (AMD EPYC).", "BoltzTraP2, band interpolation and Boltzmann transport (8 atoms, 4 bands, 609 irreducible k-points): 29 s on 4 vCPUs (AMD EPYC).", "Together these used 25 vCPU-minutes."]}}